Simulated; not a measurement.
{"formula": "MgSe2", "space_group": "Pnnm", "property": "relaxed structure and formation energy", "method": {"name": "r²SCAN", "program": "dft", "known_error": "On compounds other than oxides and halides in our tests, it missed measured formation enthalpies by 0.06 eV per atom and volumes by 1.6% on average. Its competing phases and elements may have used any of our builds. Put on one zero, their energies agreed within 0.13 meV per atom in nine of ten, but about one magnetic run in fifty ended in another state."}, "notes": ["A learned potential took the relaxation's first steps, and DFT finished it. No distortion of lower symmetry was looked for, except any that an order of spins or orbitals brings, so the crystal may be unstable against one.", "The hull is built from a list of measured and predicted phases of these elements, in the same method. Most of those were relaxed by a learned potential and then loosely by DFT, which in a few left the potential's cell as it was.", "The formation energy is relative to hcp Mg and trigonal Se.", "The gap in r²SCAN is typically 20 to 30% too narrow, by our tests."], "structure": {"cell": {"a": 5.25, "b": 6.49, "c": 4.089}, "sites": [["Mg", "2a", 0, 0, 0], ["Se", "4g", 0.1816, 0.3906, 0]], "relaxed_in": "r²SCAN", "before_relaxation": {"source": "a calculated one from the Alexandria database", "space_group": "Pnnm", "cell": {"a": 5.274, "b": 6.534, "c": 4.143}, "sites": [["Mg", "2a", 0, 0, 0], ["Se", "4g", 0.1838, 0.3911, 0]]}}, "values": {"formation_energy_eV_per_atom": -0.954, "energy_above_hull_meV_per_atom": 40, "cohesive_energy_eV_per_atom": 3.21, "band_gap_eV": 1.49, "gap_is_direct": false, "least_direct_gap_eV": 1.61, "density_g_per_cm3": 4.34, "volume_Å3_per_atom": 23.22, "magnetic_order": "none", "dimensions_of_bonding": 3, "is_polar": false, "nearest_neighbours_Å": {"Se–Se": 2.38, "Mg–Se": 2.71}, "neighbours": {"Mg": "6 Se (2 at 2.71 and 4 at 2.73 Å) [MgSe₆ octahedron, angles 83 to 97°]", "Se": "1 Se at 2.38 Å and 3 Mg (1 at 2.71 and 2 at 2.73 Å)"}, "lowest_mixture_of_other_formulas": [{"formula": "MgSe", "space_group": "P6_3mc", "share_of_atoms": 0.667, "formation_energy_eV_per_atom": -1.473, "structure_is_from": "the Materials Project"}, {"formula": "Se", "share_of_atoms": 0.333}], "energy_above_that_mixture_meV_per_atom": 28}, "notes_on_the_results": {"notes": ["Through its 6 Se, Mg shares edges with 2 Mg, and corners with 8 Mg (Mg–Se–Mg 117°).", "The crystal lies 40 meV per atom above another structure of this formula, one from the Materials Project in space group Pa-3. That structure has a formation energy of −0.993 eV per atom and 22.5 Å³ per atom, and is listed with 12 atoms in its primitive cell. On its own mesh of k-points, that structure's gap is 2.1 eV in r²SCAN. The Materials Project or the COD lists a sample in that space group.", "The MgSe in the mixture lies 11 meV per atom below a measured form, which is in space group Fm-3m (COD 9008673).", "No moments survive from a start with parallel spins.", "The band gap is indirect, from a point near k = (0, 0.44, 0) to a point near k = (0.37, 0, 0). The least direct gap lies at a point near k = (0, 0.4, 0). Here k is in the reciprocal axes of the conventional cell."]}, "run_times": {"relaxation_and_ground_state": ["The learned potential PET-MAD, first guess at the structure, which DFT may not use (6 atoms): 21 s on 4 vCPUs (Intel Xeon).", "r²SCAN single point, 2 runs (6 atoms): 8 s (72 k-points, spin-polarised) and 10 s (280 k-points) on 4 vCPUs.", "r²SCAN relaxation (6 atoms, 72 k-points, 5 steps): 9 s on 4 vCPUs (Intel Xeon).", "r²SCAN single point with band energies, 4 runs (6 atoms, 72 k-points): from 6 s (bands at 41 k-points) to 8 s (bands at 111 k-points) on 4 vCPUs, summing to 26 s.", "Together these used 4.9 vCPU-minutes."]}}